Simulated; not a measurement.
{"title": "Selective deposition: Ru(tmm)(CO)₃ [tricarbonyl(trimethylenemethane)ruthenium] on a layer of the inhibitor aniline on bare Cu(100)", "layer": {"each_molecule_binds_by": "aniline → C₆H₆N* + ½ H₂", "molecules_in_the_full_cell": 4, "molecules_per_nm2": 3.9, "note": "The layer is taken as given here, whether or not it would form and last at a process's temperature."}, "notation": "A star marks what is bound to the surface, and an inhibitor's group is written as its formula in square brackets.", "series": [{"series": "Selective deposition: Ru(tmm)(CO)₃ [tricarbonyl(trimethylenemethane)ruthenium] on a layer of aniline on each surface", "what_changes": "the surface"}, {"series": "Selective deposition: each precursor on a layer of aniline on bare Cu(100)", "what_changes": "the precursor"}, {"series": "Selective deposition: Ru(tmm)(CO)₃ [tricarbonyl(trimethylenemethane)ruthenium] on a layer of each inhibitor on bare Cu(100)", "what_changes": "the inhibitor"}], "method": {"slab": "The slab was cut from the bulk crystal, with 4 atomic layers. The lowest 2 are held at the bulk's places. Learned potentials proposed the layer's packing. For this record DFT relaxed all but the 32 held atoms of the slab's 116 (Cu₆₄C₂₄H₂₄N₄), in a periodic cell of 10.07 by 10.07 Å at 90° (1.01 nm²) that is 27.5 Å high. Those atoms and that height are the full layer's.", "dft": "Plane-wave PAW DFT, with a cutoff of 540 eV (around which the plane waves fade out), a 2×2 mesh of k-points shifted from Γ by 0.5 and 0.5 of a step, Gaussian smearing of 0.2 eV and a dipole correction. Each gas is one molecule in a box, at the same cutoff. Structures were converged on r²SCAN+rVV10's own forces, to 0.05 eV/Å, or at worst 0.1, unless a doubt says otherwise, by our optimiser, in which a learned potential only chooses the next point. Each energy is then a single point with a search for lower electronic states, magnetic ones included. The values in optB88-vdW and rev-vdW-DF2 are such single points on r²SCAN+rVV10's structures, and not those methods' own minima or saddles.", "search": "The structures were proposed by the potential PET-MAD (PET-MAD-S 1.6, learned from r²SCAN without spin), with D3(BJ) added. For binding, the whole precursor was dropped on the layer from up to 32 starts, and the lowest were briefly annealed with the layer. A reaction's own start counts as bound too, unless the potential's way in to it has a hump that would hinder it. A lower start behind such a hump is noted, or listed as a reaction if it binds by over 1.8 eV. Each search's energies count from the lowest, in DFT, of a few forms of the layer alone, among them any lower one that it had itself made. These reactions were searched, unless a note says otherwise: the sort that is fastest on the clean face and up to two others, at the roomiest places that the layer leaves, and the likeliest of a few sorts of attack on the inhibitor. For each, the precursor was lowered into the layer from up to 32 starts, held with its bonds half made, and annealed. The lowest structures were climbed to saddles, or scanned along those bonds. Where the top was low, the precursor was also drawn back out by stages, to look for a higher point on its way in. DFT then converged the best path's top and its products, but didn't follow the path between them. A saddle has a negative curvature in DFT along the reacting bonds, and may have soft unstable motions besides. Where none was reached, the top is a structure that springs held, without the springs' energy, which can lie above or below the true saddle. Where the way in has a top too, the values are for the one whose free energy at 500 K is estimated to be higher, and each rate takes whichever is higher by its own method and temperature. A second learned potential also annealed some of the best structures, and its structure is used where DFT found that clearly lower. A lower pose or path, or another reaction altogether, may exist.", "warnings": "The optimiser's points go through the program's interface for dynamics, which can warn of a trajectory's energy whenever the search jumps to an unrelated structure. A real change of electronic state at a given structure shows against its single point, and is then listed as a doubt.", "states": "All of these are r²SCAN+rVV10's, unless a key names another method. An atom's number is its place in the cell, and a bonded neighbour is any atom within about 1.3 times the sum of the covalent radii, which at a saddle can be a mere contact. Energies count from the surface before the step, with any arriving gas far away. Atoms' moments are Hirshfeld's. The dipole is the whole cell's, and is positive where its positive end is on top. The room above a site is the mean distance to the inhibitors' nearest heavy atom from points 1.5, 3 and 4.5 Å above it, each counted up to 6 Å. Positions are those of the precursor and the atoms that hold it, with the vacuum along +z.", "rates": "Rates are by transition-state theory, from each named method's energies on r²SCAN+rVV10's structures, with a value for each temperature. The spread is the range of the methods' logarithms. rev-vdW-DF2 and optB88-vdW are close kin, so their agreement shows little. Gases are ideal, with their translation, rigid rotation, symmetry number and spin. Estimated vibrations come from a rule of ours, which turns a gas's rigid motions into soft vibrations and is fitted to calculated ones, so their prefactors are only typical ones. On 919 calculated states, most of them outside that fit, it misses the free energy's thermal part by 12% on average (about 13-fold in a rate at 280 °C), and by far more with bulky ligands, so it's shifted to match a like calculated state where there is one. For a bulky precursor that is bonded or reacting on an insulator's layer, that shift instead comes from fits of ours to how tightly its structure is held, made on about 4,000 calculated states. With each face left out in turn, they miss those states' thermal part by 5% on average (about threefold in a rate at 250 °C). They're less sure in the most crowded states, and at a top that is no saddle. On a conductor's layer the same fits are used, and are less sure, since they were made on insulators. They're corrected there by half of their mean miss on the clean face, for that precursor or else for others. Every site is taken to cover 0.2 nm², to match the calculated one, to ignore its neighbours and to trap each molecule that strikes it while it's empty. Desorption follows from that by detailed balance. “At once” marks a constant over kT/h, about 10¹³ s⁻¹, where this theory fails and no spread is given. A reaction's rate is how fast an unreacted site is converted for good, if that were its only reaction. A product can fall back until its by-product leaves, or until a further step uses it up, which is assumed to take a second. Only the time that a site spends unreacted is counted, so a rate can exceed that step's. The rate includes the wait for a molecule, so it can't exceed the collisions, and methods that all reach that limit may still differ on the barrier. Tunnelling, other conformers and a weakly bound molecule's free gliding are left out, so the spread isn't the whole error. These are single steps on an ideal face, and not rates of growth."}, "known_errors": ["This method's transition states missed our check against measurements: r²SCAN+rVV10 put 18 of 19, mostly of small molecules on silicon and metals, lower against the gas than experiments do, and was off by 0.38 eV on average (76% of their mean size, or 3.7 decades in a rate at 250 °C), and rev-vdW-DF2 by 0.30 eV (59%). A second check judged r²SCAN+rVV10's mean errors by pass marks that we fixed beforehand. Its measurements are mostly of small molecules, and its desorptions mostly of weakly bound ones, near 200 K. The 55 free-energy barriers to desorption from metals were 22% off, mostly too high, which passes, but is no better than guessing one value for all (rev-vdW-DF2 was 30% off, mostly too low, and misses). Without Au and Ag r²SCAN+rVV10's error is 32%, which would miss. The 31 on bare oxides and graphite were 18% off, which passes (rev-vdW-DF2 was 29% off, and misses). The 20 prefactors of desorption were 1.5 decades off, mostly too high, which only just passes, but is no better than guessing one value for all. The 16 free-energy barriers to a first reaction on metals were 26% off, mostly too low, which misses (rev-vdW-DF2 was 26% off, mostly too low, and misses). The 14 free-energy barriers to a layer's decomposition on metals were 51% off, mostly too high, which misses, and is no better than guessing one value for all (rev-vdW-DF2 was 50% off, and misses). The worst was four times too high, in a perfect layer that left its fragments no free site, and 3 more layers gave no value. The 10 chances that a precursor reacts at a collision were 4.2 decades off, too high in 8, which misses, and is no better than guessing one value for all (rev-vdW-DF2 was 4.0 decades off, too high in 8, and misses). About half of those references are our estimates from the dose that saturates a face, whereas the calculation is for its best site. The 12 chances that H₂ or CH₄ reacts at a collision with a metal were 1.6 decades off, too high in 12, which passes (rev-vdW-DF2 was 1.0 decades off, too high in 10, and passes). The 43 full layers' densities were 27% off, which misses. On metals the outcome was right for 42 of 43 molecules that react on heating, and 18 of 27 that leave whole, which misses. Another 5 of its slowest cases hadn't ended. No rate was checked for a precursor of Mo, Ru or Hf, on a native oxide, or for any precursor on a layer.", "The layer is one packing in a small periodic cell, on an ideal slab, and a missing molecule repeats in every cell. A real layer has a range of gaps, and boundaries and dirt, and can spread aside to make room. A co-reactant can also change it, as by hydrolysing a silane's remaining ligands. So these numbers don't say whether a real film grows. No barrier in a layer has been checked against a measurement.", "Forty cases on layers were searched again, from another seed and with twice the effort. In r²SCAN+rVV10, 76 bound states moved by 0.06 eV on average (5% of the binding), and three were lower by 0.2 to 0.9 eV. 126 reactions' tops moved by 0.15 eV (13% of their mean distance from the gas's level): 12 were lower by 0.2 to 1.3 eV, and 14 higher by 0.2 to 1.0. So the fastest rate at 250 °C moved over a hundredfold on 17 of 75 faces. Both searches share their potentials and their rules for sites, and can miss the same path.", "Outside the rates, energies are electronic ones, extrapolated to no smearing, with no zero-point, thermal or entropy terms and no spin–orbit coupling. They hold for this slab and coverage, and the slab's size wasn't varied for this case.", "These are calculated steps on ideal slabs, and no forecast of whether or where a film grows, even where the methods agree. A rule that we built on such steps called 22 of 50 published cases of selective deposition rightly (44%), where always saying “no selectivity” gets 25."], "on_the_full_layer": {"the_layer_alone": {"room_above_the_roomiest_site_Å": 1.9, "work_function_eV": 3.8, "dipole_e_Å": 0.45}, "binding": {"value": {"quantity": "adsorption energy of the whole precursor, which is negative where it binds", "eV": {"r²SCAN+rVV10": -0.63, "optB88-vdW": -0.78, "rev-vdW-DF2": -0.51}, "agreement": "The slab's 3 methods with dispersion agree on the sign, and span 0.27 eV, or 43% of r²SCAN+rVV10's value."}, "held_by": "no bond or hydrogen bond, going by distances", "shortest_distances_Å": {"its O to an inhibitor's C": 2.98}, "height_of_its_Ru_above_the_undisturbed_layer's_highest_heavy_atom_Å": 1.7, "bader_charge_of_the_bound_molecule_e": -0.04}, "reactions": [{"sort": "scission of its Ru–CO bond", "equation": "Ru(tmm)(CO)₃ → Ru(tmm)(CO)₂* + CO*"}], "not_searched": ["No attack on the inhibitor was searched, since none of the usual sorts suits it and this precursor.", "The clean face's reaction Ru(tmm)(CO)₃ → C₇H₅O₃Ru* + H*, by C–H scission wasn't searched here."], "rates": {"celsius": [150, 250, 350], "gas_pressure_Pa": 10, "log10_collisions_with_a_site_per_second": [4.2, 4.2, 4.1], "the_whole_molecule": {"vibrations": "estimated", "entropy_of_adsorption_J_per_mol_K_at_250_C_and_1_bar": -184, "desorption": {"log10_prefactor_per_second_at_250_C": 17.6, "arrhenius_activation_energy_eV_at_250_C": {"r²SCAN+rVV10": 0.51, "optB88-vdW": 0.67}, "log10_rate_constant_per_second": {"r²SCAN+rVV10": [11.4, 12.6, "at once"], "rev-vdW-DF2": [12.8, "at once", "at once"], "optB88-vdW": [9.6, 11.1, 12.1], "spread": [3.2, null, null]}}, "log10_share_of_sites_taken_if_it_did_not_react": {"r²SCAN+rVV10": [-7.2, -8.4, -9.3], "rev-vdW-DF2": [-8.6, -9.5, -10.2], "optB88-vdW": [-5.4, -7.0, -8.0], "spread": [3.2, 2.5, 2.2]}}, "reactions": [{"equation": "Ru(tmm)(CO)₃ → Ru(tmm)(CO)₂* + CO*"}]}}, "on_the_layer_with_one_molecule_missing": {"the_layer_alone": {"room_above_the_roomiest_site_Å": 2.9, "work_function_eV": 3.73, "dipole_e_Å": 0.48}, "binding": {"value": {"quantity": "adsorption energy of the whole precursor, which is negative where it binds", "eV": {"r²SCAN+rVV10": -0.66, "optB88-vdW": -0.83, "rev-vdW-DF2": -0.58}, "agreement": "The slab's 3 methods with dispersion agree on the sign, and span 0.25 eV, or 38% of r²SCAN+rVV10's value."}, "held_by": "no bond or hydrogen bond, going by distances", "shortest_distances_Å": {"its H to an inhibitor's C": 2.58}, "height_of_its_Ru_above_the_undisturbed_layer's_highest_heavy_atom_Å": 0.9, "bader_charge_of_the_bound_molecule_e": -0.03}, "reactions": [{"sort": "scission of its Ru–CO bond", "equation": "Ru(tmm)(CO)₃ → Ru(tmm)(CO)₂* + CO*"}], "not_searched": ["No attack on the inhibitor was searched, since none of the usual sorts suits it and this precursor.", "The clean face's reaction Ru(tmm)(CO)₃ → C₇H₅O₃Ru* + H*, by C–H scission wasn't searched here."], "rates": {"celsius": [150, 250, 350], "gas_pressure_Pa": 10, "log10_collisions_with_a_site_per_second": [4.2, 4.2, 4.1], "the_whole_molecule": {"vibrations": "estimated", "entropy_of_adsorption_J_per_mol_K_at_250_C_and_1_bar": -184, "desorption": {"log10_prefactor_per_second_at_250_C": 17.6, "arrhenius_activation_energy_eV_at_250_C": {"r²SCAN+rVV10": 0.54, "optB88-vdW": 0.72}, "log10_rate_constant_per_second": {"r²SCAN+rVV10": [11.0, 12.3, "at once"], "rev-vdW-DF2": [12.0, "at once", "at once"], "optB88-vdW": [9.0, 10.7, 11.7], "spread": [3.0, null, null]}}, "log10_share_of_sites_taken_if_it_did_not_react": {"r²SCAN+rVV10": [-6.8, -8.1, -9.0], "rev-vdW-DF2": [-7.8, -8.9, -9.7], "optB88-vdW": [-4.8, -6.5, -7.6], "spread": [3.0, 2.4, 2.1]}}, "reactions": [{"equation": "Ru(tmm)(CO)₃ → Ru(tmm)(CO)₂* + CO*"}]}}, "run_times": ["annealing of the layer with the learned potential PET-MAD and D3(BJ), 2 runs (103 to 116 atoms): 293 to 362 s each on 16 vCPUs (AMD EPYC, Intel Xeon).", "search for the precursor's poses on the layer with the learned potential PET-MAD and D3(BJ), 2 runs (120 to 133 atoms): 609 to 823 s each on 16 vCPUs (AMD EPYC, Intel Xeon).", "search for the precursor's reaction in the layer with the learned potential PET-MAD and D3(BJ), 2 runs (120 to 133 atoms): 2,672 to 2,790 s each on 16 vCPUs (AMD EPYC, Intel Xeon).", "r²SCAN+rVV10 relaxation of a molecule in the DFT code, with the learned potential PET-MAD choosing the steps (17 atoms): 42 s on 8 vCPUs (AMD EPYC).", "r²SCAN+rVV10 single point of a molecule in the DFT code, with a search for lower electronic states (17 atoms): 45 s on 8 vCPUs (AMD EPYC).", "r²SCAN+rVV10 relaxation, with the learned potential PET-MAD choosing the steps, 12 runs (103 to 133 atoms): 45 to 544 s each on 16 vCPUs (AMD EPYC, Intel Xeon).", "anneals by molecular dynamics, and relaxations with a learned potential, and not DFT, 6 runs (120 to 133 atoms): 91 to 136 s each on one shared H100.", "r²SCAN+rVV10 single point, with a search for lower electronic states, 10 runs (103 to 133 atoms): 813 to 2,418 s each on 16 vCPUs (AMD EPYC, Intel Xeon).", "r²SCAN+rVV10 search for a saddle in the DFT code, with the learned potential PET-MAD choosing the steps, 4 runs (120 to 133 atoms): 795 to 1,671 s each on 16 vCPUs (AMD EPYC, Intel Xeon).", "rev-vdW-DF2 single point, with a search for lower electronic states, 10 runs (103 to 133 atoms): 692 to 1,885 s each on 16 vCPUs (Intel Xeon).", "optB88-vdW single point, with a search for lower electronic states, 10 runs (103 to 133 atoms): 312 to 1,174 s each on 16 vCPUs (AMD EPYC, Intel Xeon).", "rev-vdW-DF2 single point of a molecule in the DFT code, with a search for lower electronic states (17 atoms): 36 s on 8 vCPUs (AMD EPYC).", "optB88-vdW single point of a molecule in the DFT code, with a search for lower electronic states (17 atoms): 38 s on 8 vCPUs (AMD EPYC).", "r²SCAN+rVV10 held relaxation, with the learned potential PET-MAD choosing the steps (120 atoms): 258 s on 16 vCPUs (AMD EPYC)."]}